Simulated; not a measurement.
{"formula": "C18H12CrF6", "space_group": "P-1", "property": "effective masses", "method": {"name": "r²SCAN+rVV10 without spin–orbit coupling or phonons, as the bare bands' conductivity masses, averaged over each edge's carriers at 300 K", "program": "The DFT code and BoltzTraP2 26.3.1"}, "notes": ["A carrier's mass is the harmonic mean over directions.", "The distance to the next band is the least at one k-point, among the states within 0.1 eV of the edge.", "A density-of-states mass gives the effective density of states at 300 K, and can lie under the conductivity mass where a band isn't parabolic.", "Values are capped at 50 mₑ. A heavier mass is only rough, and the interpolation's noise can make it far too light.", "Coordinates of k are in the reciprocal axes of the conventional cell."], "caution": "Some of these results are doubtful; see the notes after them.", "values": {"electron_mass_mₑ": 1.6, "electron_masses_by_direction_mₑ": {"at 14° from a": 1.1, "at 17° from the normal to the ac plane": 1.6, "at 2° from the normal to the ab plane": 3.8}, "electron_density_of_states_mass_mₑ": 1.7, "effective_density_of_conduction_states_at_300_K_per_cm3": 5.3e+19, "conduction_bottom_at": "Γ", "distance_to_the_next_conduction_band_eV": 0.45, "hole_mass_mₑ": 24, "hole_masses_by_direction_mₑ": {"at 5° from b": 11, "at 15° from the normal to the bc plane": 43, "normal to the ab plane": "over 50"}, "hole_density_of_states_mass_mₑ": 15, "effective_density_of_valence_states_at_300_K_per_cm3": 1.4e+21, "valence_top_at": "zone-boundary point k = (−0.5, 0.5, 0.5)", "distance_to_the_next_valence_band_eV": 1.06}, "structure": {"cell": {"a": 6.278, "b": 7.287, "c": 8.809, "alpha": 96.24, "beta": 100.36, "gamma": 112.86}, "sites": [["Cr", "1a", 0, 0, 0], ["C", "2i", 0.0206, 0.1071, 0.2402], ["C", "2i", 0.0126, 0.2559, 0.1515], ["C", "2i", 0.1908, 0.0261, 0.2333], ["C", "2i", 0.1743, 0.3232, 0.0552], ["C", "2i", 0.3539, 0.0941, 0.138], ["C", "2i", 0.3451, 0.2422, 0.0483], ["C", "2i", 0.3536, 0.4506, 0.6035], ["C", "2i", 0.353, 0.5982, 0.5169], ["C", "2i", 0.5007, 0.3531, 0.5865], ["H", "2i", 0.1237, 0.6878, 0.8473], ["H", "2i", 0.1101, 0.9511, 0.6918], ["H", "2i", 0.1899, 0.9063, 0.2963], ["H", "2i", 0.16, 0.4292, -0.019], ["H", "2i", 0.479, 0.0268, 0.1288], ["H", "2i", 0.4615, 0.2874, 0.969], ["F", "2i", 0.2152, 0.4033, 0.7043], ["F", "2i", 0.2159, 0.6958, 0.5351], ["F", "2i", 0.5001, 0.2107, 0.6697]], "relaxed_in": "r²SCAN+rVV10", "starting_structure": "a measured one from the Crystallography Open Database"}, "ground_state": {"method": "r²SCAN+rVV10", "program": "dft", "energy_above_hull_meV_per_atom": 395, "magnetic_order": "none"}, "notes_on_the_results": {"notes": ["Holes, whose edge lies at the zone-boundary point k = (−0.5, 0.5, 0.5): 11.4 mₑ at 5° from b, 43.2 at 15° from the normal to the bc plane and 77 normal to the ab plane, with a harmonic mean of 24.2. Their density-of-states mass, with all bands and valleys, is 14.8 mₑ. At the edge's own wavevector, the next band lies 1.20 eV lower. Among the states within 0.1 eV of the edge, that vertical distance falls to about 1.06 eV.", "The gap of these bands, 1.21 eV, is well under HSE06's with spin–orbit coupling, 2.69, so their edges may be other states than the real ones, or have other shapes.", "The remaining notes are on the crystal's structure and ground state.", "Its volume ends 10% smaller than in the measured structure from which it began. The calculation leaves out thermal and zero-point expansion.", "In our tests on crystals of molecules, so narrow a gap in r²SCAN+rVV10 was typically 25 to 40% narrower than HSE06's."], "on_the_method": {"known_error": "We have no test on crystals of molecules or on bands as narrow as its holes', whose masses depend strongly on the functional, and whose real carriers often hop as small polarons."}}, "run_times": {"this_property": ["r²SCAN+rVV10 single point with band energies, 5 runs (37 atoms, 36 k-points): from 15 s (bands at 86 k-points) to 23 s (bands at 320 k-points) on 16 vCPUs (AMD EPYC), summing to 95 s.", "BoltzTraP2, band interpolation and Boltzmann transport (37 atoms, 2 bands, 596 irreducible k-points): 5 s on 4 vCPUs (Intel Xeon).", "Together these used 26 vCPU-minutes."]}}